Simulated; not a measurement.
{"formula": "CuCo2F6", "space_group": "P4_2/mnm", "property": "shifts of the vibrations at Γ with pressure", "method": {"name": "harmonic modes at Γ, from force constants by displacements in r²SCAN+U, in cells with 2% less and more volume, with the shape and atoms relaxed, in the same magnetic order", "program": "The DFT code, with our own scripts for the modes and their slopes", "known_error": "We haven't tested a magnet's slopes against measurement, but in 14 insulators without moments, half of 62 measured slopes, all under 10 cm⁻¹ per GPa, were met within 0.4."}, "notes": ["A Grüneisen parameter is −d ln ν/d ln V, and a slope is that times the frequency over the bulk modulus, both at zero pressure and 0 K.", "In our tests, two codes' Grüneisen parameters differed by up to 0.15 for lines above 170 cm⁻¹, and mostly by up to 0.4 for those from 90 to 150, and none under 90 was compared. For a line near 90 cm⁻¹ that pressure softens fast, they were −5.9 and −4.4.", "Polar modes are taken at their transverse frequencies.", "The remaining notes are on the crystal's structure and ground state.", "r²SCAN+U can choose the wrong magnetic order, or give one to a crystal that really has none."], "caution": "Some of these results are doubtful; see the notes after them.", "values": {"highest_mode_slope_cm-1_per_GPa": 7.0, "highest_mode_gruneisen_parameter": 1.59, "least_gruneisen_parameter_of_modes_from_50_cm-1": -13.4, "modes": [{"frequency_cm-1": 61, "symmetry": "Eg", "allowed_in": "Raman", "gruneisen_parameter": 7.1, "slope_cm-1_per_GPa": 3.6, "kinetic_energy_and_motion": "F 56%, Co 44%"}, {"frequency_cm-1": 63, "symmetry": "B1g", "allowed_in": "Raman", "gruneisen_parameter": -13.4, "slope_cm-1_per_GPa": -7.1, "kinetic_energy_and_motion": "F 100%"}, {"frequency_cm-1": 97, "symmetry": "Eu", "allowed_in": "infrared", "gruneisen_parameter": -0.1, "slope_cm-1_per_GPa": -0.1, "kinetic_energy_and_motion": "Cu 56%, F 23%, Co 21%"}, {"frequency_cm-1": 130, "symmetry": "Eg", "allowed_in": "Raman", "gruneisen_parameter": -0.7, "slope_cm-1_per_GPa": -0.8, "kinetic_energy_and_motion": "Co 51%, F 49%"}, {"frequency_cm-1": 132, "symmetry": "A1u", "allowed_in": "neither Raman nor infrared", "gruneisen_parameter": -2.2, "slope_cm-1_per_GPa": -2.4, "kinetic_energy_and_motion": "F 100%"}, {"frequency_cm-1": 152, "symmetry": "A2g", "allowed_in": "neither Raman nor infrared", "gruneisen_parameter": -1.4, "slope_cm-1_per_GPa": -1.7, "kinetic_energy_and_motion": "F 100%"}, {"frequency_cm-1": 161, "symmetry": "Eu", "allowed_in": "infrared", "gruneisen_parameter": -0.9, "slope_cm-1_per_GPa": -1.2, "kinetic_energy_and_motion": "F 72%, Co 26%"}, {"frequency_cm-1": 165, "symmetry": "B1u", "allowed_in": "neither Raman nor infrared", "gruneisen_parameter": 0.5, "slope_cm-1_per_GPa": 0.7, "kinetic_energy_and_motion": "Co 43%, Cu 40%, F 16%"}, {"frequency_cm-1": 174, "symmetry": "Eg", "allowed_in": "Raman", "gruneisen_parameter": 0.75, "slope_cm-1_per_GPa": 1.1, "kinetic_energy_and_motion": "F 100%"}, {"frequency_cm-1": 196, "symmetry": "Eu", "allowed_in": "infrared", "gruneisen_parameter": 0.21, "slope_cm-1_per_GPa": 0.3, "kinetic_energy_and_motion": "Cu 54%, F 40%"}, {"frequency_cm-1": 200, "symmetry": "B2g", "allowed_in": "Raman", "gruneisen_parameter": 1.74, "slope_cm-1_per_GPa": 2.9, "kinetic_energy_and_motion": "Co 68%, F 32%"}, {"frequency_cm-1": 205, "symmetry": "B1u", "allowed_in": "neither Raman nor infrared", "gruneisen_parameter": 1.4, "slope_cm-1_per_GPa": 2.4, "kinetic_energy_and_motion": "Cu 36%, F 33%, Co 32%"}, {"frequency_cm-1": 211, "symmetry": "Eu", "allowed_in": "infrared", "gruneisen_parameter": 0.1, "slope_cm-1_per_GPa": 0.2, "kinetic_energy_and_motion": "F 67%, Co 18%"}, {"frequency_cm-1": 213, "symmetry": "B2u", "allowed_in": "neither Raman nor infrared", "gruneisen_parameter": -0.04, "slope_cm-1_per_GPa": -0.1, "kinetic_energy_and_motion": "F 100%"}, {"frequency_cm-1": 223, "symmetry": "B1g", "allowed_in": "Raman", "gruneisen_parameter": -0.1, "slope_cm-1_per_GPa": -0.2, "kinetic_energy_and_motion": "F 100%"}, {"frequency_cm-1": 235, "symmetry": "Eg", "allowed_in": "Raman", "gruneisen_parameter": 1.1, "slope_cm-1_per_GPa": 2.2, "kinetic_energy_and_motion": "Co 71%, F 29%"}, {"frequency_cm-1": 243, "symmetry": "A2g", "allowed_in": "neither Raman nor infrared", "gruneisen_parameter": 0.17, "slope_cm-1_per_GPa": 0.3, "kinetic_energy_and_motion": "F 100%"}, {"frequency_cm-1": 251, "symmetry": "A2u", "allowed_in": "infrared", "gruneisen_parameter": 1.19, "slope_cm-1_per_GPa": 2.5, "kinetic_energy_and_motion": "Cu 68%, Co 29%"}, {"frequency_cm-1": 254, "symmetry": "A1g", "allowed_in": "Raman", "gruneisen_parameter": 0.95, "slope_cm-1_per_GPa": 2.0, "kinetic_energy_and_motion": "Co 91%"}, {"frequency_cm-1": 267, "symmetry": "Eu", "allowed_in": "infrared", "gruneisen_parameter": 0.91, "slope_cm-1_per_GPa": 2.0, "kinetic_energy_and_motion": "Co 55%, Cu 26%, F 19%"}, {"frequency_cm-1": 291, "symmetry": "Eg", "allowed_in": "Raman", "gruneisen_parameter": 2.26, "slope_cm-1_per_GPa": 5.5, "kinetic_energy_and_motion": "F 92%; stretches Co–F"}, {"frequency_cm-1": 315, "symmetry": "Eu", "allowed_in": "infrared", "gruneisen_parameter": 1.9, "slope_cm-1_per_GPa": 5.0, "kinetic_energy_and_motion": "F 89%; stretches Co–F and Cu–F"}, {"frequency_cm-1": 336, "symmetry": "A2u", "allowed_in": "infrared", "gruneisen_parameter": 2.1, "slope_cm-1_per_GPa": 5.9, "kinetic_energy_and_motion": "F 68%, Co 26%; stretches Co–F"}, {"frequency_cm-1": 356, "symmetry": "A2u", "allowed_in": "infrared", "gruneisen_parameter": 1.66, "slope_cm-1_per_GPa": 4.9, "kinetic_energy_and_motion": "F 93%; stretches Cu–F and Co–F"}, {"frequency_cm-1": 365, "symmetry": "A1g", "allowed_in": "Raman", "gruneisen_parameter": 1.8, "slope_cm-1_per_GPa": 5.5, "kinetic_energy_and_motion": "F 92%; stretches Co–F"}, {"frequency_cm-1": 369, "symmetry": "B1u", "allowed_in": "neither Raman nor infrared", "gruneisen_parameter": 2.06, "slope_cm-1_per_GPa": 6.3, "kinetic_energy_and_motion": "F 82%; stretches Co–F"}, {"frequency_cm-1": 388, "symmetry": "B1u", "allowed_in": "neither Raman nor infrared", "gruneisen_parameter": 1.54, "slope_cm-1_per_GPa": 5.0, "kinetic_energy_and_motion": "F 85%; stretches Co–F"}, {"frequency_cm-1": 393, "symmetry": "B2g", "allowed_in": "Raman", "gruneisen_parameter": 1.84, "slope_cm-1_per_GPa": 6.0, "kinetic_energy_and_motion": "F 93%; stretches Cu–F"}, {"frequency_cm-1": 394, "symmetry": "A1g", "allowed_in": "Raman", "gruneisen_parameter": 2.54, "slope_cm-1_per_GPa": 8.3, "kinetic_energy_and_motion": "F 100%; stretches Co–F"}, {"frequency_cm-1": 410, "symmetry": "Eu", "allowed_in": "infrared", "gruneisen_parameter": 2.71, "slope_cm-1_per_GPa": 9.3, "kinetic_energy_and_motion": "F 75%, Cu 20%; stretches Cu–F and Co–F"}, {"frequency_cm-1": 414, "symmetry": "Eg", "allowed_in": "Raman", "gruneisen_parameter": 2.55, "slope_cm-1_per_GPa": 8.8, "kinetic_energy_and_motion": "F 75%, Co 25%; stretches Co–F"}, {"frequency_cm-1": 429, "symmetry": "Eu", "allowed_in": "infrared", "gruneisen_parameter": 2.51, "slope_cm-1_per_GPa": 9.0, "kinetic_energy_and_motion": "F 77%, Co 20%; stretches Co–F"}, {"frequency_cm-1": 457, "symmetry": "B1u", "allowed_in": "neither Raman nor infrared", "gruneisen_parameter": 1.91, "slope_cm-1_per_GPa": 7.3, "kinetic_energy_and_motion": "F 84%; stretches Co–F and Cu–F"}, {"frequency_cm-1": 461, "symmetry": "B2g", "allowed_in": "Raman", "gruneisen_parameter": 1.64, "slope_cm-1_per_GPa": 6.3, "kinetic_energy_and_motion": "F 77%, Co 23%; stretches Co–F"}, {"frequency_cm-1": 486, "symmetry": "A1g", "allowed_in": "Raman", "gruneisen_parameter": 1.86, "slope_cm-1_per_GPa": 7.5, "kinetic_energy_and_motion": "F 99%; stretches Co–F and Cu–F"}, {"frequency_cm-1": 503, "symmetry": "A2u", "allowed_in": "infrared", "gruneisen_parameter": 1.75, "slope_cm-1_per_GPa": 7.3, "kinetic_energy_and_motion": "F 98%; stretches Co–F"}, {"frequency_cm-1": 524, "symmetry": "B2g", "allowed_in": "Raman", "gruneisen_parameter": 1.59, "slope_cm-1_per_GPa": 7.0, "kinetic_energy_and_motion": "F 99%; stretches Co–F"}], "bulk_modulus_GPa": 120, "percent_change_of_axes_for_1_percent_of_volume": {"a": 0.39, "c": 0.22}}, "structure": {"cell": {"a": 4.616, "c": 9.682}, "sites": [["Cu", "2a", 0, 0, 0], ["Co", "4e", 0, 0, 0.3332], ["F", "4f", 0.2948, 0.2948, 0], ["F", "8j", 0.3031, 0.3031, 0.3315]], "relaxed_in": "r²SCAN+U (U = 2.3 eV on Co)", "starting_structure": "a calculated one from the Alexandria database"}, "ground_state": {"method": "r²SCAN+U", "program": "dft", "energy_above_hull_meV_per_atom": 15, "magnetic_order": "antiferromagnetic"}, "notes_on_the_results": {"notes": ["Its harmonic spectrum, by frozen waves, has a mode of 33i cm⁻¹ at A, so the crystal may distort at 0 K, and all of this is for the undistorted structure.", "The remaining notes are on the crystal's structure and ground state.", "The crystal has moments on Cu, which has no U, and in our tests on such compounds the gap in r²SCAN+U was typically a third of HSE06's."]}, "run_times": {"this_property": ["r²SCAN+U relaxation in a fixed cell, 5 runs (18 atoms, 192 k-points, spin-polarised): from 17 s (1 step) to 26 s (3 steps) on 16 vCPUs (AMD EPYC), summing to 1.9 min.", "r²SCAN+U finite-difference Γ-point phonons with their ground state, 3 runs (18 atoms, 100 k-points, spin-polarised): 4.6 to 10 min each on 16 vCPUs, summing to 22 min.", "Together these used 6.3 vCPU-hours."]}}